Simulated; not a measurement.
{"material": "amorphous In₄₈Ga₃₂Sn₂₀ oxide", "nominal_atomic_percent": {"Ga": 12.31, "In": 18.46, "O": 61.54, "Sn": 7.69}, "how_its_cells_were_made": "The learned potential PET-MAD-S 1.6 cooled 6 melts of about 98 atoms (starting temperature 3500 to 4200 K) at 78 to 93 K/ps, with its pressure corrected to DFT's, to 45% of their starting temperature, and then to 300 K in a few ps. VASP, in r²SCAN+rVV10 without spin, then relaxed each glass's atoms and volume at 0 K. Springs kept the hot anions from pairing. So fast a quench leaves more disorder than a real glass has, and the composition may really crystallise or unmix.", "cells": 6, "density": {"method": "The volume that VASP's r²SCAN+rVV10 gave after the learned potential's quench.", "known_error": "It was 4% from the measured density (root mean square) in 45 oxide glasses and dense films.", "g_per_cm3": 6.41}, "thermal_conductivity": {"method": "Calculated by the harmonic theory of Allen and Feldman, in r²SCAN+rVV10 without spin, by our plane-wave PAW DFT code. That relaxed each cell's atoms again at its volume, to 0.003 eV/Å, and found its force constants by perturbation theory, at 500 eV and Γ. They were interpolated to 4×4×4 wavevectors, with the long-ranged forces of the Born charges. A mode's diffusivity sums its couplings to the others by the heat flux, and we gave that sum's delta function a Gaussian's standard deviation of 1 to 1.1 meV, which is four spacings of the lower half of the modes. The modes have Bose–Einstein statistics, and the structure is frozen at every temperature. Anharmonicity, the long free paths of sound waves, any electrons' heat and a film's interfaces are left out.", "known_error": "It usually reads low, and it failed its check on films. For about 55 bulk oxide glasses at room temperature, it gave a median 0.8 of the measured value, and 0.65 to 1.1 for eight in ten. About a quarter of those were measured as diffusivities, which we multiplied by our own heat capacities. For 19 oxide and nitride films the median was 0.8 too, but that range was 0.5 to 1.6, and it predicted the changes between one laboratory's films no better than assuming none. In–Zn and In–Ga–Zn oxides read 0.45 to 0.75, and no oxide of Hf or Zr could be checked. Other temperatures are nearly unchecked, and the cold values can be much lower still, as Si₃N₄'s was at 100 K.", "numerical_tests": "In tests on three to fourteen oxide cells each, other k-points, a higher cutoff or HSE06 moved the value at 300 K by under 2%. Twice the atoms moved Al₂O₃'s by 2%, and SiO₂'s by −1 ± 8%. VASP's force constants, with our own sum, agreed within 3% in two cells.", "at_300_k_w_per_m_k": 0.795, "its_standard_error_over_the_cells": 0.02, "by_cell_at_300_k_w_per_m_k": {"1": 0.768, "2": 0.849, "3": 0.837, "4": 0.769, "5": 0.764, "6": 0.781}, "thermal_diffusivity_at_300_k_mm2_per_s": 0.315, "by_temperature_w_per_m_k": {"100 K": 0.442, "150 K": 0.583, "200 K": 0.68, "250 K": 0.748, "300 K": 0.795, "400 K": 0.852, "500 K": 0.884, "600 K": 0.903}}, "minimum_thermal_conductivity": {"method": "Cahill and Pohl's formula, for comparison, with the speeds of sound from Voigt's averages of VASP's r²SCAN+rVV10 elastic constants. For those a learned potential proposed how the ions follow a strain.", "known_error": "For about 75 oxides and nitrides, the value at 300 K was a median 1.0 times the measured one, and 0.7 to 1.6 for eight in ten. Such cells' Young's moduli average about a fifth under the measured ones, so the speeds are probably a tenth low.", "longitudinal_and_transverse_speeds_km_per_s": [5.21, 2.65], "at_300_k_w_per_m_k": 0.96, "at_high_temperature_w_per_m_k": 1.1}, "thermodynamics": {"method": "Our harmonic sums over the same r²SCAN+rVV10 modes of our DFT code, at constant volume.", "known_error": "They weren't checked against measurements. They leave out anharmonicity, expansion, the glass transition and the configurational entropy.", "heat_capacity_j_per_g_k": {"100 K": 0.172, "150 K": 0.252, "200 K": 0.314, "250 K": 0.36, "300 K": 0.393, "400 K": 0.436, "500 K": 0.46, "600 K": 0.474}, "vibrational_entropy_at_300_k_j_per_k_and_mole_of_atoms": 20.9, "zero_point_energy_mev_per_atom": 65.4}, "vibrations": {"method": "Our sums over the same harmonic r²SCAN+rVV10 modes and Allen–Feldman diffusivities of our DFT code, with the cells pooled. A participation ratio is 1 where all atoms share a mode's energy equally.", "known_error": "They weren't checked against measurements. In four cells of various glasses, VASP's wavenumbers agreed within about 5 cm⁻¹ (root mean square). So small a cell describes the lowest band poorly, and overstates a localised mode's participation ratio.", "columns": ["per cent of the modes", "their mean diffusivity in mm²/s", "per cent of the conductivity at 300 K", "their mean participation ratio at Γ", "per cent of the infrared intensity at Γ, by the Born charges of every cell"], "by_wavenumber_per_cm": {"0 to 50": [1.7, 0.857, 5.9, 0.17, 0.3], "50 to 100": [8.3, 0.487, 16.5, 0.28, 1.3], "100 to 150": [11.2, 0.418, 18.8, 0.32, 2.3], "150 to 200": [9.8, 0.377, 14.3, 0.38, 4.7], "200 to 250": [9.3, 0.307, 10.7, 0.39, 6.9], "250 to 300": [7.9, 0.232, 6.5, 0.39, 6.7], "300 to 350": [6.3, 0.207, 4.4, 0.3, 8.0], "350 to 400": [5.8, 0.208, 3.9, 0.25, 9.4], "400 to 450": [5.5, 0.23, 3.7, 0.25, 14.0], "450 to 500": [5.9, 0.239, 3.8, 0.26, 14.4], "500 to 550": [6.2, 0.249, 3.8, 0.26, 9.9], "550 to 600": [5.7, 0.225, 2.9, 0.24, 7.8], "600 to 650": [5.6, 0.213, 2.5, 0.22, 6.6], "650 to 700": [5.0, 0.171, 1.6, 0.17, 3.7], "700 to 750": [3.5, 0.081, 0.5, 0.09, 2.0], "750 to 800": [1.6, 0.035, 0.1, 0.04, 1.3], "800 to 850": [0.6, 0.02, 0.0, 0.02, 0.6], "850 to 900": [0.1, 0.006, 0.0, 0.01, 0.1]}}, "dielectric_response": {"method": "Perturbation theory in r²SCAN+rVV10 by our DFT code, on a shifted 2×2×2 mesh, with the ions' part from the harmonic modes at Γ. One soft mode can dominate that part in a cell, so these are medians over every cell.", "known_error": "These weren't themselves checked against measurements. In 356 oxide cells both constants were a median 2% above those of a method in VASP, whose static constant erred by about 25% against measured oxides. That one was 1.6 to 1.8 times too high for five of nine films with much La or Zr, and only 0.4 to 0.6 of the four highest measured constants, those of Nb₂O₅, SrTa₂O₆, LaLuO₃ and a bismuth borate.", "electronic_dielectric_constant": 4.18, "static_dielectric_constant": 14.9, "mean_born_charges_e": {"Ga": 2.98, "In": 3.31, "O": -2.09, "Sn": 4.01}}, "run_times": ["r²SCAN+rVV10 relaxation, perturbation theory with a field and Allen–Feldman sums in our DFT code, 6 runs (96 to 99 atoms): 512 to 747 s each on 16 vCPUs (AMD EPYC)."]}